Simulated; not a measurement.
{"formula": "CaYV2O6", "space_group": "Pc", "property": "band gap", "method": {"name": "HSE06, without phonons or spin–orbit coupling", "program": "dft", "known_error": "In our tests on seven magnetic oxides of Ti or V, HSE06's gap was 0.9 to 2.2 eV wider than the measured one."}, "notes": ["HSE06 can hold up moments and open a false gap in a compound that is really a metal, as many with one d electron or a mixed valence are.", "Coordinates of k are in the reciprocal axes of the conventional cell.", "The remaining notes are on the crystal's structure and ground state.", "r²SCAN+U can choose the wrong magnetic order, or give one to a crystal that really has none."], "values": {"band_gap_eV": 1.94, "gap_type": "indirect", "valence_top_at": "zone-boundary point k = (0.5, 0.5, 0)", "conduction_bottom_at": "zone-boundary point k = (0, 0.5, 0)", "least_direct_gap_eV": 2.02, "least_direct_gap_at": "zone-boundary point k = (0, 0.5, 0)", "sizes_of_the_largest_moments_within_atomic_spheres_μB": {"V": 1.46}}, "structure": {"cell": {"a": 5.266, "b": 5.505, "c": 9.222, "beta": 124.51}, "sites": [["Ca", "2a", 0, 0.1959, 0], ["Y", "2a", 0.4748, 0.3154, 0.4988], ["V", "2a", 0.2383, 0.2458, 0.7497], ["V", "2a", 0.7383, 0.2465, 0.2491], ["O", "2a", 0.0943, 0.0535, 0.3006], ["O", "2a", 0.3959, 0.4566, 0.202], ["O", "2a", 0.4809, 0.0632, 0.7007], ["O", "2a", 0.573, 0.2805, 0.999], ["O", "2a", 0.8857, 0.2219, 0.4989], ["O", "2a", 0.9972, 0.4462, 0.7916]], "relaxed_in": "r²SCAN+U (U = 1 eV on V)", "starting_structure": "a guess, made by putting other elements into another crystal's structure, and relaxing or resizing it with learned potentials"}, "ground_state": {"method": "r²SCAN+U", "program": "dft", "energy_above_hull_meV_per_atom": 6, "band_gap_eV": 0.73, "magnetic_order": "antiferromagnetic"}, "notes_on_the_results": {"notes": ["The remaining notes are on the crystal's structure and ground state.", "The crystal's structure is within 0.1 Å of space group Pmn2_1.", "The crystal lies 6 meV per atom above another structure of this formula, one built by analogy with a form of CaNdMn₂O₆, in space group P2_1."]}, "run_times": {"this_property": ["HSE06 single point with band energies, 2 runs (20 atoms, 36 k-points, spin-polarised): 70 s (bands at 1 k-point) and 2.0 min (bands at 7 k-points) on 16 vCPUs (AMD EPYC)."]}}